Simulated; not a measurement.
{"formula": "La6BO6N3", "space_group": "Cmcm", "property": "surface energy and band edges", "of": {"face": "(0 1 1)", "termination": "ON (out of LaO2N), with LaO (out of LaO2N) at 0.22 Å and La at 0.57 Å beneath it as cut"}, "method": {"name": "r²SCAN on a slab, with HSE06 for the band edges that are marked so", "program": "dft", "known_error": "In our tests on ten faces, ionisation energies were on average 0.4 eV off in HSE06 and 0.8 in r²SCAN, and up to 1.1 and 1.7 too low (MgO), and seven faces' affinities 0.3 and 0.4 eV off on average, and up to 0.9 and 1.2; the surface energy is untested."}, "notes": ["The band edges are the crystal's own, and leave out the face's states in the gap.", "The cut isn't flat, but goes round some atoms.", "The cut breaks 16.0 La–O (2.45 to 2.99 Å) and 2.0 La–N (2.44 Å) bonds per nm², for the two new faces together.", "The slab is bare and stoichiometric. A learned potential (PET-OMat) chose its cut and starting positions, from which r²SCAN relaxed it, with its middle held. A reconstruction may have been missed.", "The remaining notes are on the crystal's structure and ground state.", "The gap in r²SCAN is typically 20 to 30% too narrow, by our tests."], "values": {"surface_energy_J_per_m2": 0.91, "ionisation_energy_eV": 3.57, "electron_affinity_eV": 2.2, "ionisation_energy_hse06_eV": 4.0, "electron_affinity_hse06_eV": 1.98, "gap_at_face_eV": 1.22, "filled_surface_states_above_valence_top_eV": 0.14, "tensile_surface_stress_averaged_over_directions_N_per_m": 0.3, "outer_atoms_move_out_from_slab_middle_A": {"N": -0.03, "O": -0.17}}, "structure": {"cell": {"a": 3.671, "b": 25.01, "c": 10.969}, "sites": [["La", "4c", 0, 0.0479, 0.25], ["La", "4c", 0, 0.8009, 0.25], ["La", "8f", 0, 0.1872, 0.0689], ["La", "8f", 0, 0.4322, 0.0659], ["B", "4c", 0, 0.6406, 0.25], ["O", "4a", 0, 0, 0], ["O", "4c", 0, 0.4873, 0.25], ["O", "8f", 0, 0.1235, 0.6069], ["O", "8f", 0, 0.2827, 0.0916], ["N", "4c", 0, 0.6993, 0.25], ["N", "8f", 0, 0.389, 0.6341]], "relaxed_in": "r²SCAN", "starting_structure": "a measured one from the Crystallography Open Database", "slab": {"atoms": 128, "thickness_A": 20.1, "surface_cell": {"a": 3.67, "b": 27.31, "gamma": 90.0}}}, "ground_state": {"method": "r²SCAN", "program": "dft", "energy_above_hull_meV_per_atom": 0, "magnetic_order": "none"}, "run_times": {"this_property": ["The learned potential PET-OMat, first guess at the structure, which DFT may not use (32 atoms): 9 s on 4 vCPUs (AMD EPYC).", "The learned potential PET-OMat, screening and relaxations of candidate slabs, 5 runs: from 13 s (at most 128 atoms) to 15 min (at most 128 atoms, 12 faces) on 16 vCPUs (AMD EPYC), summing to 26 min.", "r²SCAN relaxation in a fixed cell, 6 runs (cell with vacuum): from 21 s (32 atoms, 10 k-points, 7 steps) to 4.1 min (288 atoms, 2 k-points, 7 steps) on 16 vCPUs (AMD EPYC), summing to 10 min.", "r²SCAN single point, 9 runs: from 18 s (32 atoms, 28 k-points) to 6.0 min (288 atoms, 6 k-points, cell with vacuum) on 16 vCPUs (AMD EPYC), summing to 13 min.", "r²SCAN single point, 4 runs (32 atoms): from 25 s (8 k-points, cell with vacuum) to 37 s (30 k-points) on 4 vCPUs (AMD EPYC), summing to 2.1 min.", "r²SCAN single point with band energies, 4 runs: from 15 s (32 atoms, 60 k-points, bands at 1 k-point) to 12 min (288 atoms, 6 k-points, bands at 9 k-points, cell with vacuum) on 16 vCPUs (AMD EPYC), summing to 16 min.", "r²SCAN single point with band energies (32 atoms, 20 k-points, bands at 1 k-point): 23 s on 4 vCPUs (AMD EPYC).", "HSE06 single point with band energies (32 atoms, 60 k-points, bands at 2 k-points): 51 s on 32 vCPUs (AMD EPYC).", "HSE06 single point, 3 runs (cell with vacuum): from 48 s (32 atoms, 8 k-points) to 11 min (192 atoms, 2 k-points) on 16 vCPUs (AMD EPYC), summing to 17 min.", "Together these used 23 vCPU-hours.", "These runs were for 3 cuts of its faces together."]}}